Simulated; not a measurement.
{"formula": "Na2H2Se", "space_group": "C2/c", "property": "Bader charges", "method": {"name": "r²SCAN, with Bader's analysis of the density", "program": "our DFT code", "known_error": "In our tests on over 100 crystals, our DFT code's and VASP's mean charges of an element differed by 0.01 e in the median, and by about 0.3 e at most, in perchlorates, where our DFT code's match a calculation with all the electrons."}, "notes": ["A Bader charge is not an oxidation state: in a salt it's usually smaller, and in an alloy it also counts how the atoms share the space.", "Our own script averages the atoms' charges, and gives any maximum of the density on a bond between two like atoms of a non-metal or metalloid to those atoms.", "The remaining notes are on the crystal's structure and ground state.", "The gap in r²SCAN is typically 20 to 30% too narrow, by our tests."], "structure": {"cell": {"a": 8.546, "b": 4.845, "c": 8.452, "beta": 110.63}, "sites": [["Na", "8f", 0.1263, 0.2372, 0.1264], ["H", "8f", 0.219, 0.304, 0.4765], ["Se", "4e", 0, 0.7324, 0.25]], "relaxed_in": "r²SCAN", "starting_structure": "a calculated one from the Alexandria database"}, "values": {"mean_charges_e": {"Na": 0.84, "H": -0.05, "Se": -1.58}, "mean_basin_volumes_Å3": {"Na": 10.1, "H": 7.8, "Se": 46.1}}, "ground_state": {"method": "r²SCAN", "program": "our DFT code", "energy_above_hull_meV_per_atom": 33, "magnetic_order": "none"}, "run_times": {"this_property": ["Our DFT code, r²SCAN single point with Bader charges (10 atoms, 240 k-points): 17 s on 4 vCPUs (Intel Xeon)."]}}